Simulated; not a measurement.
{"formula": "K2BiNpS4", "space_group": "P2/m", "property": "electric field gradients and quadrupole couplings", "method": {"name": "r²SCAN+rVV10", "program": "dft", "known_error": "In our tests on 74 crystals, none a known magnet or with a U, 83 quadrupole couplings lay typically 10% from the measured ones, but small ones can be far off, and in four salts with nearly degenerate d orbitals Fe's Mössbauer splittings were mostly 1.6 to 3 times too large."}, "notes": ["The gradients are for atoms at rest. Vzz is the tensor's principal value of largest size. A coupling is the size of eQVzz/h, for the isotope's tabulated quadrupole moment Q (Stone, IAEA, INDC(NDS)-0833, 2021, and for Bi arXiv:2503.19488). A site's number counts its element's sites in the structure's order. The gradients are calculated with harder PAW data than usual, which can change the gradients at elements other than Bi by about a tenth.", "Spin–orbit coupling is left out, which can move the gradients at and beside Bi and Np. In our tests it moved some heavy elements' by next to nothing, and Bi's in Bi₂Se₃ by over half.", "The gradients are those of the magnetic state, whose order, uneven filling of the orbitals or slight distortion can give a site a gradient or an asymmetry that the structure's symmetry forbids. Where it makes a site's atoms differ, the largest is given. An NQR line leaves out the hyperfine field of that order, which would split it.", "The remaining notes are on the crystal's structure and ground state.", "A partly filled 5f shell has several states in r²SCAN, and a calculation can end in one that is up to 0.1 eV per atom above the lowest, with another gap and another ranking of the magnetic orders.", "The ground state's moments on neptunium are the spins alone, without the orbital moments that spin–orbit coupling brings. The real moments on neptunium, and their order, may be quite different, or they may vanish.", "r²SCAN puts the filled 5f levels of neptunium too high and the empty ones too low, so the real gap may be much wider than r²SCAN's.", "The ground state's two gaps alone don't show whether spin–orbit coupling has inverted the bands.", "With spin–orbit coupling a gap in r²SCAN+rVV10 is usually too narrow, unless the bands are inverted, so it needn't be nearer the real one than the gap without.", "r²SCAN+rVV10 can choose the wrong magnetic order, or give one to a crystal that really has none."], "structure": {"cell": {"a": 7.167, "b": 4.136, "c": 7.661, "beta": 108.08}, "sites": [["K", "1a", 0, 0, 0], ["K", "1e", 0.5, 0.5, 0], ["Bi", "1f", 0, 0.5, 0.5], ["Np", "1g", 0.5, 0, 0.5], ["S", "2m", 0.2392, 0, 0.7118], ["S", "2n", 0.2652, 0.5, 0.2894]], "relaxed_in": "r²SCAN+rVV10", "starting_structure": "a calculated one from the Alexandria database"}, "values": {"sites": {"K1": {"Vzz_1e21_V_per_m2": -1.43, "asymmetry": 0.04, "isotope": "39K", "quadrupole_coupling_size_MHz": 2.09, "highest_NQR_line_MHz": 1.04}, "K2": {"Vzz_1e21_V_per_m2": -1.35, "asymmetry": 0.01, "isotope": "39K", "quadrupole_coupling_size_MHz": 1.97, "highest_NQR_line_MHz": 0.987}, "Bi": {"Vzz_1e21_V_per_m2": 6.91, "asymmetry": 0.6, "Vzz_axis": "at 39° to its shortest bond (to S)", "isotope": "209Bi", "quadrupole_coupling_size_MHz": 70.5, "highest_NQR_line_MHz": 11.4}, "Np": {"Vzz_1e21_V_per_m2": null}, "S1": {"Vzz_1e21_V_per_m2": -6.07, "asymmetry": 0.19, "isotope": "33S", "quadrupole_coupling_size_MHz": 10.2, "highest_NQR_line_MHz": 5.12}, "S2": {"Vzz_1e21_V_per_m2": 6.3, "asymmetry": 0.02, "isotope": "33S", "quadrupole_coupling_size_MHz": 10.6, "highest_NQR_line_MHz": 5.28}}}, "ground_state": {"method": "r²SCAN+rVV10", "program": "dft", "energy_above_hull_meV_per_atom": 0, "magnetic_order": "antiferromagnetic"}, "notes_on_the_results": {"notes": ["In 10²¹ V/m², Vzz comes out as +8.56 (asymmetry 0.45) at Np. That isn't given as a value, since the f shell may be partly filled, and this calculation can't be relied on for which of its orbitals are filled.", "By Löwdin's projections, Bi's p orbital along the axis of Vzz holds 0.68 electrons, and the two across it 0.72 each on average. These counts move charge from anions to cations, so they compare only between sites with like neighbours, and to about 0.03 electron. In our tests an imbalance of under 0.2 electron followed the gradient poorly."]}, "run_times": {"this_property": ["r²SCAN+rVV10 single point with electric field gradients (16 atoms, 100 k-points, spin-polarised, 800 eV cutoff): 4.1 min on 16 vCPUs (Intel Xeon).", "r²SCAN+rVV10 single point (16 atoms, 100 k-points, spin-polarised): 1.8 min on 16 vCPUs (Intel Xeon).", "Together these used 94 vCPU-minutes."]}}